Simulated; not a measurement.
{"formula": "Ba3TiMoO8", "space_group": "R3m", "property": "effective masses", "method": {"name": "r²SCAN without spin–orbit coupling or phonons, as the bare bands' conductivity masses, averaged over each edge's carriers at 300 K", "program": "The DFT code and BoltzTraP2 26.3.1"}, "notes": ["A carrier's mass is the harmonic mean over directions.", "The distance to the next band is the least at one k-point, among the states within 0.1 eV of the edge.", "Coordinates of k are in the reciprocal axes of the conventional cell.", "The remaining notes are on the crystal's structure and ground state.", "In a wide-gap oxide of Ti, V, Nb, Ta, Mo or W, the gap in r²SCAN is typically 0 to 15% below the measured edge of absorption, by our tests."], "caution": "Some of these results are doubtful; see the notes after them.", "structure": {"cell": {"a": 5.944, "c": 21.41}, "sites": [["Ba", "3a", 0, 0, 0], ["Ba", "3a", 0, 0, 0.1879], ["Ba", "3a", 0, 0, 0.4036], ["Ti", "3a", 0, 0, 0.7929], ["Mo", "3a", 0, 0, 0.6058], ["O", "3a", 0, 0, 0.5238], ["O", "3a", 0, 0, 0.8774], ["O", "9b", 0.1649, 0.8351, 0.7623], ["O", "9b", 0.1705, 0.8295, 0.2991]], "relaxed_in": "r²SCAN", "starting_structure": "a calculated one from the Alexandria database"}, "values": {"electron_mass_mₑ": 8.1, "electron_masses_by_direction_mₑ": {"in the ab plane": 9.2, "along c": 6.5}, "electron_density_of_states_mass_mₑ": 14, "effective_density_of_conduction_states_at_300_K_per_cm3": 1.3e+21, "conduction_bottom_at": "zone-boundary point k = (0.5, 0, 0.5)", "distance_to_the_next_conduction_band_eV": 0.0, "hole_mass_mₑ": 11, "hole_masses_by_direction_mₑ": {"in the ab plane": 14, "along c": 7.1}, "hole_density_of_states_mass_mₑ": 24, "effective_density_of_valence_states_at_300_K_per_cm3": 3e+21, "valence_top_at": "near k = (0.14, 0.14, 1.5)", "distance_to_the_next_valence_band_eV": 0.0}, "ground_state": {"method": "r²SCAN", "program": "dft", "energy_above_hull_meV_per_atom": 21, "magnetic_order": "none"}, "notes_on_the_results": {"notes": ["HSE06 puts the valence top at Γ, so the holes' masses may differ from these."], "on_the_method": {"known_error": "We have no test on bands as narrow as its electrons' and holes', whose masses depend strongly on the functional, and whose real carriers often hop as small polarons."}}, "run_times": {"this_property": ["r²SCAN single point with band energies, 2 runs (13 atoms, 50 k-points): 12 s (bands at 1 k-point) and 21 s (bands at 32 k-points) on 4 vCPUs (AMD EPYC).", "r²SCAN single point with band energies, 4 runs (13 atoms, 50 k-points): from 18 s (bands at 148 k-points) to 29 s (bands at 320 k-points) on 16 vCPUs (AMD EPYC), summing to 99 s.", "BoltzTraP2, band interpolation and Boltzmann transport (13 atoms, 5 bands, 356 irreducible k-points): 6 s on 4 vCPUs (AMD EPYC).", "Together these used 29 vCPU-minutes."]}}